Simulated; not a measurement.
{"formula": "BaZr2F11", "space_group": "Ibam", "property": "orbital make-up of the electronic states", "method": {"name": "r²SCAN, with Löwdin's projections of the states", "program": "our DFT code", "known_error": "In our tests on 61 crystals, our DFT code and VASP agreed within 0.05 eV on a centre and 1 point on a share nine times in ten, but another choice of orbitals often changes a share by 10 to 60% of itself, and typically moves a centre by 0.1 eV, or by 0.3 for an early metal's d and 0.7 for a metal's p."}, "notes": ["Our DFT code projects the states on free atoms' orbitals, made orthogonal by Löwdin's method, and our own script averages over energy, so counts and shares are approximate.", "A shell's centre is the mean energy of the middle 80% of its filled states, over all its element's atoms, and its marks are the means around their 10% and 90% points. Its count includes its share of the bonds, so a formally empty shell has one too.", "What a shell has below the lowest energy that is counted, as in the 2s bands of N, O and F, is left out, so its count can be short.", "Energies are from the Fermi level, and states are counted down to −12 eV, or −17 for Ba 5p. A shell may have gaps between its marks, so its centre is a mean and needn't be a level. Weight in a distant band can pull a mark far out, and the centre too.", "Densities of states are of both spins, and are converged to about 5%, except beside narrow peaks and in dips. Those at the Fermi level are averaged over about 0.1 eV, so beside a steep edge they take in its tail.", "Most metals' empty p shells aren't projected on, so their neighbours' counts and shares take in part of that weight.", "The empty d shell of Ba is projected on for the shares, and not for the counts.", "The d shell of Ba is wide enough to take in part of the neighbours' states, so its weight at the Fermi level can be too high.", "These states are calculated without spin–orbit coupling, which would split Ba 5p.", "The remaining notes are on the crystal's structure and ground state.", "r²SCAN can give a metal moments that are too large, or that the real one lacks, and can choose the wrong order."], "caution": "The crystal's structure or ground state is in some doubt; see the notes after the results.", "values": {"filled_shells": {"Ba 5p": {"electrons_per_atom": 5.9, "centre_eV": -7.83, "lower_mark_eV": -7.9, "upper_mark_eV": -6.2}, "Zr 4d": {"electrons_per_atom": 1.4, "centre_eV": -2.64, "lower_mark_eV": -3.7, "upper_mark_eV": -1.4}, "F 2p": {"electrons_per_atom": 5.6, "centre_eV": -1.4, "lower_mark_eV": -3.0, "upper_mark_eV": -0.4}}, "states_at_the_fermi_level_per_eV_per_atom": 0.75, "mean_states_per_eV_per_atom_in_ranges_from_the_fermi_level": {"−1.5 to 0 eV": 1.74, "−0.3 to 0 eV": 1.04, "0 to 0.3 eV": 0.22, "0 to 1.5 eV": 0.045}, "shares_at_the_fermi_level_percent": {"F 2p": 99}, "states_at_the_fermi_level_per_eV_per_atom_of_its_element": {"Ba 5d": 0.024, "Zr 4d": 0.006, "F 2p": 0.95}}, "structure": {"cell": {"a": 7.89, "b": 10.523, "c": 12.088}, "sites": [["Ba", "4a", 0, 0, 0.25], ["Zr", "8j", 0.1293, 0.3235, 0], ["F", "4d", 0.5, 0, 0], ["F", "8j", 0.132, 0.7188, 0], ["F", "16k", 0.1027, 0.1921, 0.1221], ["F", "16k", 0.2465, 0.0832, 0.381]], "relaxed_in": "r²SCAN", "starting_structure": "a calculated one from the Alexandria database"}, "ground_state": {"method": "r²SCAN", "program": "our DFT code", "energy_above_hull_meV_per_atom": 106, "magnetic_order": "ferromagnetic", "kind_of_order_is_decided_in_this_method": false}, "notes_on_the_results": {"notes": ["Within 1.5 eV of the Fermi level the density of states, per eV and atom and averaged over about 0.1 eV, is highest (2.41) at −0.60 eV. It stays above half of that from −1.73 to −0.23 eV, which reaches beyond those 1.5 eV. Within 1.5 eV of the Fermi level it is lowest (0.000) at the upper end of that range.", "The remaining notes are on the crystal's structure and ground state.", "The magnetic order is undecided, since a rougher run with opposed spins, which are slight within the atomic spheres, ended near or below parallel spins and wasn't followed up.", "The ground state's Fermi level lies about 0.1 eV below a gap of about 6.8 eV, with 2 holes between them for every 28 atoms. The crystal's carriers and moments are those of holes in its anions' p bands. A functional without exact exchange spreads such holes too far, and so can a hybrid on the same symmetric structure. A real crystal would probably trap them, on single anions or in bonds between two, and not be a magnetic metal."]}, "run_times": {"this_property": ["Our DFT code, r²SCAN single point with density of states, 2 runs (28 atoms, 6×6×6 k-mesh, 10×10×10 k-mesh for the density of states, spin-polarised): 3.3 to 5.7 min each on 16 vCPUs (AMD EPYC).", "Of these, the runs added for the analysis of the shells (methods run: r²SCAN) used 53 vCPU-minutes.", "Of these, the runs added for the analysis of the Fermi level (methods run: r²SCAN) used 91 vCPU-minutes.", "A calculation may also rest on runs that weren't added for it."]}}